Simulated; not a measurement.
{"formula": "Hf2IrPd", "space_group": "Cmcm", "property": "optical response and colour of a metal", "method": {"name": "r²SCAN", "program": "dft", "known_error": "In our tests on 21 metals, its reflectance near 633 nm missed the measured one by 4 percentage points in the median, but by 19 to 28 in copper, TiN and AuAl₂, and in an earlier test by 38 in VN."}, "notes": ["The spectrum is that of independent particles, without local fields or spin–orbit coupling. The free electrons' damping isn't calculated, but taken as 0.1 eV. The transitions between bands are smeared by 0.1 eV, and their lifetimes, which would smooth peaks and dips, are left out.", "A reflectance is a flat surface's at normal incidence, and the colour is that of its mirror reflection in daylight. They and ε are means over polarisations. The film is free-standing and has that mean ε, and the sunlight is AM1.5G. The sphere is far smaller than the wavelength, and a value for a range is a mean over photon energy. The dip is the lowest clear local minimum from 390 to 750 nm, and its place is only rough.", "The lowest plasmon is taken as the first energy at which ε₁ rises through zero with an ε₂ under 2, or under 5 if that zero is sharp. The strongest peak of energy loss can lie far higher. Over 8 eV ε₁ often grazes zero, so the plasmon can be many eV wide, and another zero could have counted. Its energy hasn't been tested against measurement."], "structure": {"cell": {"a": 3.482, "b": 19.39, "c": 4.333}, "sites": [["Hf", "4c", 0, 0.0641, 0.25], ["Hf", "4c", 0, 0.8039, 0.25], ["Ir", "4c", 0, 0.6674, 0.25], ["Pd", "4c", 0, 0.4441, 0.25]], "relaxed_in": "r²SCAN", "starting_structure": "a calculated one from the Open Quantum Materials Database"}, "values": {"unscreened_plasma_energy_of_free_electrons_eV": 3.79, "least_unscreened_plasma_energy_over_polarisations_eV": 2.26, "polarisation_of_plasmon_and_onset": "along a", "lowest_plasmon_eV": 13.98, "interband_onset_eV": null, "reflectance_percent": {"450 nm": 41, "550 nm": 47, "633 nm": 52, "650 nm": 52}, "permittivity_at_633_nm": {"ε1": 0.77, "ε2": 19}, "dip_in_reflectance": {"wavelength_nm": 410, "reflectance_percent": 39}, "interband_ε2": {"0.5 eV": 50, "0.75 eV": 39, "1 eV": 34, "1.25 eV": 32, "1.5 eV": 23, "2 eV": 18, "3 eV": 11, "5 eV": 11}, "colour_CIELAB": {"L*": 75, "a*": 2, "b*": 8, "C*": 8}, "sunlight_absorbed_by_an_opaque_piece_percent": 45, "daylight_through_a_10_nm_film_percent": 30, "width_of_hyperbolic_range_eV": 0.0, "absorption_of_a_small_sphere_in_water_um2_per_um3": {"400 to 700 nm": 16, "700 to 1350 nm": 5.3}, "mean_interband_ε2_from_800_to_2500_nm": 34}, "ground_state": {"method": "r²SCAN", "program": "dft", "energy_above_hull_meV_per_atom": 10, "magnetic_order": "none"}, "notes_on_the_results": {"notes": ["The free electrons' plasma energy is 3.79 eV (5.0 along a, 2.3 along b and 3.6 along c). The plasmon is given for light polarised along a, where the crystal conducts best. That polarisation's ε₁ first rises through zero at 2.35 eV, but with an ε₂ of 12 that is too damped to count as a plasmon. The lowest zero that is sharp, or has little loss, is the plasmon at 13.98 eV.", "Up to 8 eV, the mean ε₂ of the transitions between bands has a local peak of 15 at 4.0 eV. For light polarised along a, the ε₂ of the transitions between bands is already over 1 at 0.3 eV, the lowest energy that is looked at, so no onset is given. A clear window, in which it stays under 1 just above the plasmon, is looked for only where the plasmon lies under 5 eV.", "At 633 nm, by axis, ε is −0.58 + 17i along a, 1.6 + 20i along b and 1.3 + 20i along c.", "The absorption of a small sphere of it in water has no strong, clear peak between 0.5 and 5 eV, but rises to 41 μm² per μm³ by 5 eV. The sphere's plasmon needs ε₁ near −3.5 and a small ε₂.", "From 0.3 eV, the lowest energy that is looked at, to 2.37 eV, ε₁ is negative for one polarisation and positive for another, and that is the widest of several such stretches. But to count as hyperbolic it has to be larger in size than ε₂ in both, and no such range is 0.05 eV wide. Within that stretch it comes nearest at 0.38 eV, where ε is −137 + 99i along a, 24 + 76i along b and −60 + 83i along c.", "The remaining notes are on the crystal's structure and ground state.", "The crystal lies 10 meV per atom above another structure of this formula, one built by analogy with a form of Hf₂CoPd, in space group C2/m."]}, "run_times": {"this_property": ["r²SCAN single point with independent-particle optics (8 atoms, 450 k-points, 225-point k-mesh for the optics, 173 bands, k·p interpolation between the k-points): 7.0 min on 4 vCPUs (Intel Xeon)."]}}